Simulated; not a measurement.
{"material": "amorphous Sc₂O₃ on Ge", "family": "amorphous insulators on silicon, germanium and other cubic channels", "design": {"channel": "Ge", "host": "Sc", "guest": null, "share": 0.4, "nitrogen": 0}, "what": "one periodic stack of amorphous Sc₂O₃ and Ge(001), with two interfaces", "formula": "Sc52Ge88O94", "method": "A stack is periodic, with two abrupt interfaces on Ge(001), and has no native oxide, interlayer, hydrogen or fixed charge. The insulator has just enough extra anions to take the electrons of the faces' cut bonds. The insulator was melted and quenched between the faces by the learned potential PET-MAD, with every mass set to 25 u, under restraints that keep the channel whole, its back bonds free of anions, the anions apart and the film unpolarised. Then r²SCAN relaxed it for up to about eight steps at one k-point, with the channel's inner planes held, and lined up the two sides by the potentials at their atoms. The insulator's edges are medians over 6 cells of the glass alone, which PET-MAD quenched and r²SCAN relaxed. They are from PBE0 with 1/ε∞ of exact exchange, in one snapshot of PET-MAD's zero-point and 300 K vibrations. The channel's edges are HSE06's at r²SCAN's lattice, with the valence edge raised as spin–orbit coupling raises r²SCAN's. The code is our DFT code, but for the channel's lattice and spin–orbit shift and the glass's ε∞, which are VASP's.", "check_against_measurements": {"summary": "This method failed its check, against internal photoemission from one group on 12 channels and photoemission from seven groups on silicon. Between channels, a change in the insulator's conduction edge over the channel's valence edge was 0.68 eV off (root mean square), where 0.5 was allowed and predicting no change gives 0.70. A change of insulator was 0.69 eV off for electrons, against 0.64, and 0.87 for holes, against 0.92. Without silica, both were about twice as far off as predicting no change. Against internal photoemission, the conduction edges of insulators other than silica lay 0.5 eV too low on silicon, on average, and 0.5 eV too high on germanium. Barriers for holes were 0.7 eV too high on average, and Al₂O₃'s and HfO₂'s on silicon 0.9 to 2.3 eV too high. Nine of the alloy channels weren't compared, SiGe among them. The channel's gap, which the barrier for electrons subtracts, is unchecked, as are the density, the permittivity and the bonds.", "properties": {}}, "caveats": ["The potential feels no long-range field, and it sets where the ions near the interface end up, and so the interface's dipole. Melting eight pairs again in r²SCAN moved their mean barriers by up to 0.7 eV, and the standard errors leave that out.", "A stack has a gap if r²SCAN gives it over 0.3 eV at its one k-point. The others are averaged in, and the mean is unsound if they are the majority.", "By our own rule, a cell is partly crystallised if its cations' strongest Bragg peak is over half a perfect crystal's. Glassy ones have 0.15 to 0.4 of it, and some lie between.", "The hybrid's gaps of these glasses can miss those of real films by about 2 eV either way. Silica's is 9.9 eV against a measured 8.9 (Afanas'ev and Stesmans, 2000)."], "this_stack": {"electron_barrier_ev": 2.813, "hole_barrier_ev": 2.346, "r2scan_gap_at_one_k_point_ev": 0.072}, "mean_of_all_stacks": {"electron_barrier_ev": 2.438, "hole_barrier_ev": 2.721, "percent_with_a_gap": 90.0}, "partly_crystallised": false, "strongest_bragg_peak_of_the_cations": 0.285, "mean_atom_of_the_channel_faces": {"bonds_to_insulator_anions": 1.938, "bonds_to_insulator_cations": 0.062, "bonds_along_the_face": 0.125, "share_with_under_four_bonds": 0.0}, "largest_force_left_ev_angstrom": 0.067, "quench_ps": 14.1, "structure_from_learned_potential": {"lattice_angstrom": [[11.361, 0.0, 0.0], [0.0, 11.361, 0.0], [0.0, 0.0, 32.109]], "sites_fractional": [["Ge", 0.9931, 0.9854, 0.4378], ["Ge", 0.2427, 0.2804, 0.4479], ["Ge", 0.0282, 0.537, 0.4403], ["Ge", 0.2416, 0.7475, 0.4463], ["Ge", 0.5349, 0.0341, 0.4493], ["Ge", 0.7413, 0.2427, 0.4381], ["Ge", 0.4736, 0.4742, 0.4499], ["Ge", 0.775, 0.7925, 0.4486], ["Ge", 0.1254, 0.387, 0.3956], ["Ge", 0.3705, 0.1299, 0.4073], ["Ge", 0.1262, 0.8666, 0.3966], ["Ge", 0.3847, 0.6323, 0.4042], ["Ge", 0.6129, 0.3756, 0.3991], ["Ge", 0.8799, 0.1275, 0.3964], ["Ge", 0.632, 0.8894, 0.4008], ["Ge", 0.8695, 0.6387, 0.4026], ["Ge", 0.0028, 0.2548, 0.3538], ["Ge", 0.2528, 0.0021, 0.3574], ["Ge", 0.997, 0.7479, 0.3536], ["Ge", 0.2599, 0.5093, 0.355], ["Ge", 0.493, 0.2461, 0.3557], ["Ge", 0.7533, 0.0046, 0.3533], ["Ge", 0.5064, 0.7559, 0.3574], ["Ge", 0.748, 0.5024, 0.3574], ["Ge", 0.125, 0.125, 0.3096], ["Ge", 0.375, 0.375, 0.3096], ["Ge", 0.125, 0.625, 0.3096], ["Ge", 0.375, 0.875, 0.3096], ["Ge", 0.625, 0.125, 0.3096], ["Ge", 0.875, 0.375, 0.3096], ["Ge", 0.625, 0.625, 0.3096], ["Ge", 0.875, 0.875, 0.3096], ["Ge", 0.0, 0.0, 0.2654], ["Ge", 0.25, 0.25, 0.2654], ["Ge", 0.0, 0.5, 0.2654], ["Ge", 0.25, 0.75, 0.2654], ["Ge", 0.5, 0.0, 0.2654], ["Ge", 0.75, 0.25, 0.2654], ["Ge", 0.5, 0.5, 0.2654], ["Ge", 0.75, 0.75, 0.2654], ["Ge", 0.125, 0.375, 0.2211], ["Ge", 0.375, 0.125, 0.2211], ["Ge", 0.125, 0.875, 0.2211], ["Ge", 0.375, 0.625, 0.2211], ["Ge", 0.625, 0.375, 0.2211], ["Ge", 0.875, 0.125, 0.2211], ["Ge", 0.625, 0.875, 0.2211], ["Ge", 0.875, 0.625, 0.2211], ["Ge", 0.0, 0.25, 0.1769], ["Ge", 0.25, 0.0, 0.1769], ["Ge", 0.0, 0.75, 0.1769], ["Ge", 0.25, 0.5, 0.1769], ["Ge", 0.5, 0.25, 0.1769], ["Ge", 0.75, 0.0, 0.1769], ["Ge", 0.5, 0.75, 0.1769], ["Ge", 0.75, 0.5, 0.1769], ["Ge", 0.125, 0.125, 0.1327], ["Ge", 0.375, 0.375, 0.1327], ["Ge", 0.125, 0.625, 0.1327], ["Ge", 0.375, 0.875, 0.1327], ["Ge", 0.625, 0.125, 0.1327], ["Ge", 0.875, 0.375, 0.1327], ["Ge", 0.625, 0.625, 0.1327], ["Ge", 0.875, 0.875, 0.1327], ["Ge", 0.9975, 0.0037, 0.089], ["Ge", 0.2588, 0.2466, 0.0866], ["Ge", 0.0017, 0.4948, 0.0878], ["Ge", 0.2509, 0.7507, 0.088], ["Ge", 0.5019, 0.994, 0.0884], ["Ge", 0.7489, 0.2575, 0.0872], ["Ge", 0.5018, 0.4936, 0.086], ["Ge", 0.751, 0.7488, 0.0869], ["Ge", 0.1308, 0.3719, 0.0434], ["Ge", 0.3806, 0.1122, 0.0416], ["Ge", 0.1185, 0.8758, 0.0463], ["Ge", 0.3773, 0.6239, 0.0444], ["Ge", 0.6218, 0.3662, 0.0368], ["Ge", 0.8814, 0.137, 0.045], ["Ge", 0.6244, 0.8721, 0.0416], ["Ge", 0.8754, 0.6186, 0.0443], ["Ge", 0.0295, 0.231, 0.9969], ["Ge", 0.2377, 0.9925, 0.9947], ["Ge", 0.9954, 0.7496, 0.0009], ["Ge", 0.2225, 0.5319, 0.0015], ["Ge", 0.5533, 0.1797, 0.9984], ["Ge", 0.7269, 0.0378, 0.0067], ["Ge", 0.5124, 0.7269, 0.9963], ["Ge", 0.735, 0.5194, 0.9963], ["O", 0.3258, 0.1206, 0.5291], ["Sc", 0.0492, 0.8556, 0.5939], ["Sc", 0.3511, 0.4613, 0.7533], ["O", 0.8876, 0.8049, 0.8731], ["Sc", 0.6518, 0.8921, 0.5358], ["O", 0.1786, 0.4142, 0.7499], ["O", 0.3435, 0.0252, 0.6867], ["O", 0.4548, 0.1557, 0.8459], ["O", 0.0656, 0.2533, 0.8121], ["O", 0.9985, 0.2203, 0.64], ["O", 0.7708, 0.0256, 0.9546], ["O", 0.6041, 0.1531, 0.7211], ["O", 0.6503, 0.3424, 0.8457], ["Sc", 0.3542, 0.436, 0.6469], ["Sc", 0.2703, 0.1821, 0.6901], ["O", 0.8161, 0.3163, 0.5605], ["Sc", 0.1191, 0.9365, 0.8381], ["O", 0.64, 0.1455, 0.4647], ["Sc", 0.1494, 0.1055, 0.5267], ["Sc", 0.7818, 0.7067, 0.913], ["O", 0.1375, 0.6945, 0.5879], ["O", 0.2083, 0.2156, 0.9044], ["Sc", 0.72, 0.79, 0.7114], ["O", 0.6537, 0.9272, 0.7499], ["O", 0.8603, 0.5072, 0.6244], ["O", 0.6498, 0.5005, 0.5743], ["O", 0.8292, 0.1463, 0.7895], ["O", 0.5208, 0.3603, 0.6451], ["Sc", 0.5157, 0.7687, 0.8913], ["O", 0.9536, 0.426, 0.7075], ["Sc", 0.2717, 0.9788, 0.6286], ["O", 0.3651, 0.6306, 0.7733], ["O", 0.4312, 0.0155, 0.5975], ["O", 0.3245, 0.0663, 0.9555], ["O", 0.1881, 0.9543, 0.5668], ["O", 0.5477, 0.2928, 0.5578], ["O", 0.8827, 0.3131, 0.8777], ["Sc", 0.749, 0.0723, 0.7402], ["Sc", 0.7748, 0.2142, 0.8436], ["Sc", 0.0063, 0.149, 0.7665], ["O", 0.108, 0.4122, 0.8749], ["Sc", 0.3129, 0.7315, 0.6969], ["O", 0.8618, 0.5599, 0.8722], ["Sc", 0.753, 0.6416, 0.6002], ["O", 0.6372, 0.6684, 0.7428], ["Sc", 0.3868, 0.1804, 0.904], ["Sc", 0.9973, 0.0507, 0.6676], ["O", 0.3026, 0.5542, 0.6946], ["O", 0.3455, 0.8045, 0.6386], ["O", 0.0725, 0.0532, 0.477], ["O", 0.3242, 0.3501, 0.5849], ["O", 0.1305, 0.1097, 0.717], ["Sc", 0.2035, 0.7094, 0.9253], ["Sc", 0.1373, 0.4252, 0.8097], ["Sc", 0.0311, 0.5664, 0.6105], ["O", 0.2647, 0.5101, 0.9504], ["O", 0.7382, 0.0109, 0.5701], ["O", 0.3365, 0.4009, 0.4669], ["O", 0.0158, 0.0461, 0.8855], ["O", 0.0028, 0.4782, 0.4898], ["O", 0.5439, 0.1689, 0.943], ["Sc", 0.1155, 0.4919, 0.6997], ["Sc", 0.3976, 0.9771, 0.8312], ["O", 0.1317, 0.6623, 0.9902], ["O", 0.2531, 0.8692, 0.8033], ["O", 0.4374, 0.7558, 0.9504], ["Sc", 0.682, 0.3747, 0.6219], ["Sc", 0.1867, 0.476, 0.5144], ["O", 0.6332, 0.623, 0.8876], ["O", 0.7502, 0.0632, 0.8737], ["O", 0.6761, 0.8452, 0.9129], ["O", 0.4327, 0.8254, 0.7252], ["Sc", 0.6762, 0.3713, 0.527], ["O", 0.5183, 0.9679, 0.4991], ["O", 0.8039, 0.32, 0.4806], ["O", 0.658, 0.7978, 0.5884], ["O", 0.8987, 0.7556, 0.5986], ["O", 0.2437, 0.1632, 0.6274], ["O", 0.9051, 0.7908, 0.9593], ["O", 0.116, 0.6035, 0.815], ["Sc", 0.5596, 0.3204, 0.7089], ["Sc", 0.4983, 0.9943, 0.7222], ["Sc", 0.4756, 0.3217, 0.8287], ["O", 0.0651, 0.994, 0.7828], ["Sc", 0.4103, 0.1927, 0.5772], ["O", 0.7598, 0.2198, 0.6343], ["O", 0.1583, 0.2875, 0.4957], ["Sc", 0.7128, 0.4713, 0.8824], ["O", 0.8955, 0.1465, 0.7121], ["Sc", 0.8345, 0.5574, 0.6897], ["O", 0.1531, 0.6203, 0.4645], ["Sc", 0.9661, 0.4554, 0.9141], ["O", 0.4612, 0.7917, 0.8306], ["O", 0.0351, 0.631, 0.6697], ["O", 0.3201, 0.5639, 0.5354], ["O", 0.1876, 0.8849, 0.9542], ["O", 0.1559, 0.4295, 0.6432], ["Sc", 0.9569, 0.3328, 0.5231], ["O", 0.0541, 0.6118, 0.9145], ["O", 0.7936, 0.496, 0.9454], ["O", 0.4379, 0.8054, 0.5608], ["O", 0.7317, 0.682, 0.6586], ["O", 0.3864, 0.0335, 0.7689], ["Sc", 0.1289, 0.2931, 0.604], ["O", 0.024, 0.1947, 0.5571], ["Sc", 0.8738, 0.2926, 0.6782], ["O", 0.8769, 0.7012, 0.7266], ["O", 0.6398, 0.6394, 0.9818], ["O", 0.318, 0.6342, 0.8816], ["Sc", 0.7821, 0.8982, 0.6234], ["O", 0.7143, 0.7697, 0.4975], ["Sc", 0.6203, 0.0196, 0.9118], ["O", 0.5036, 0.3759, 0.766], ["Sc", 0.2736, 0.6987, 0.8236], ["O", 0.9985, 0.3125, 0.9527], ["Sc", 0.5085, 0.7351, 0.7719], ["O", 0.5469, 0.4771, 0.498], ["O", 0.2527, 0.0187, 0.8647], ["Sc", 0.3168, 0.6898, 0.5819], ["O", 0.0731, 0.433, 0.5639], ["O", 0.4231, 0.3508, 0.8913], ["Sc", 0.0533, 0.2403, 0.8741], ["Sc", 0.8681, 0.9557, 0.9041], ["O", 0.6289, 0.9106, 0.6627], ["O", 0.4127, 0.5679, 0.6106], ["Sc", 0.456, 0.4666, 0.5606], ["O", 0.7208, 0.4019, 0.687], ["O", 0.1707, 0.8033, 0.7229], ["Sc", 0.8518, 0.1502, 0.5882], ["O", 0.9323, 0.0001, 0.6104], ["O", 0.1096, 0.9111, 0.65], ["Sc", 0.0045, 0.671, 0.8584], ["Sc", 0.3601, 0.9364, 0.5313], ["Sc", 0.5096, 0.864, 0.6195], ["O", 0.367, 0.3238, 0.7013], ["O", 0.2826, 0.8367, 0.4874], ["Sc", 0.2864, 0.4555, 0.8899], ["O", 0.3118, 0.4205, 0.8212], ["O", 0.105, 0.0964, 0.9829], ["O", 0.4792, 0.9507, 0.8887], ["O", 0.8772, 0.9142, 0.686], ["Sc", 0.1728, 0.0446, 0.9191], ["Sc", 0.0056, 0.7852, 0.6986], ["O", 0.1407, 0.7868, 0.8706], ["O", 0.8913, 0.891, 0.4641], ["Sc", 0.2273, 0.9585, 0.7488]]}, "structure_after_r2scan": {"lattice_angstrom": [[11.361, 0.0, 0.0], [0.0, 11.361, 0.0], [0.0, 0.0, 32.109]], "sites_fractional": [["Ge", 0.9896, 0.9801, 0.4369], ["Ge", 0.245, 0.2752, 0.4464], ["Ge", 0.0299, 0.5291, 0.4439], ["Ge", 0.2334, 0.75, 0.4447], ["Ge", 0.5316, 0.029, 0.4493], ["Ge", 0.7365, 0.2408, 0.4381], ["Ge", 0.4736, 0.4708, 0.4486], ["Ge", 0.7701, 0.7856, 0.4458], ["Ge", 0.1247, 0.3845, 0.3962], ["Ge", 0.369, 0.1247, 0.4068], ["Ge", 0.1245, 0.869, 0.3939], ["Ge", 0.3799, 0.6309, 0.4044], ["Ge", 0.6134, 0.375, 0.3976], ["Ge", 0.8783, 0.1272, 0.3969], ["Ge", 0.6282, 0.8869, 0.3996], ["Ge", 0.8703, 0.6285, 0.4035], ["Ge", 0.0019, 0.2541, 0.354], ["Ge", 0.2526, 0.002, 0.3559], ["Ge", 0.9945, 0.744, 0.3542], ["Ge", 0.2577, 0.5072, 0.3555], ["Ge", 0.4916, 0.2442, 0.3559], ["Ge", 0.752, 0.0034, 0.3536], ["Ge", 0.5029, 0.7529, 0.357], ["Ge", 0.748, 0.501, 0.3566], ["Ge", 0.125, 0.125, 0.3096], ["Ge", 0.375, 0.375, 0.3096], ["Ge", 0.125, 0.625, 0.3096], ["Ge", 0.375, 0.875, 0.3096], ["Ge", 0.625, 0.125, 0.3096], ["Ge", 0.875, 0.375, 0.3096], ["Ge", 0.625, 0.625, 0.3096], ["Ge", 0.875, 0.875, 0.3096], ["Ge", 0.0, 0.0, 0.2654], ["Ge", 0.25, 0.25, 0.2654], ["Ge", 0.0, 0.5, 0.2654], ["Ge", 0.25, 0.75, 0.2654], ["Ge", 0.5, 0.0, 0.2654], ["Ge", 0.75, 0.25, 0.2654], ["Ge", 0.5, 0.5, 0.2654], ["Ge", 0.75, 0.75, 0.2654], ["Ge", 0.125, 0.375, 0.2211], ["Ge", 0.375, 0.125, 0.2211], ["Ge", 0.125, 0.875, 0.2211], ["Ge", 0.375, 0.625, 0.2211], ["Ge", 0.625, 0.375, 0.2211], ["Ge", 0.875, 0.125, 0.2211], ["Ge", 0.625, 0.875, 0.2211], ["Ge", 0.875, 0.625, 0.2211], ["Ge", 0.0, 0.25, 0.1769], ["Ge", 0.25, 0.0, 0.1769], ["Ge", 0.0, 0.75, 0.1769], ["Ge", 0.25, 0.5, 0.1769], ["Ge", 0.5, 0.25, 0.1769], ["Ge", 0.75, 0.0, 0.1769], ["Ge", 0.5, 0.75, 0.1769], ["Ge", 0.75, 0.5, 0.1769], ["Ge", 0.125, 0.125, 0.1327], ["Ge", 0.375, 0.375, 0.1327], ["Ge", 0.125, 0.625, 0.1327], ["Ge", 0.375, 0.875, 0.1327], ["Ge", 0.625, 0.125, 0.1327], ["Ge", 0.875, 0.375, 0.1327], ["Ge", 0.625, 0.625, 0.1327], ["Ge", 0.875, 0.875, 0.1327], ["Ge", 0.9985, 0.0029, 0.0892], ["Ge", 0.2577, 0.2467, 0.0866], ["Ge", 0.0018, 0.4936, 0.0876], ["Ge", 0.2504, 0.7503, 0.0883], ["Ge", 0.501, 0.9941, 0.0885], ["Ge", 0.7495, 0.2563, 0.0869], ["Ge", 0.5027, 0.4927, 0.0861], ["Ge", 0.75, 0.748, 0.0872], ["Ge", 0.1283, 0.3682, 0.0419], ["Ge", 0.3785, 0.1119, 0.0415], ["Ge", 0.1176, 0.8738, 0.046], ["Ge", 0.3765, 0.6228, 0.0445], ["Ge", 0.6189, 0.3627, 0.0358], ["Ge", 0.8798, 0.1322, 0.0444], ["Ge", 0.6215, 0.869, 0.0413], ["Ge", 0.8749, 0.6188, 0.0442], ["Ge", 0.029, 0.2216, 0.9958], ["Ge", 0.2391, 0.9876, 0.9949], ["Ge", 0.9977, 0.7458, 0.0001], ["Ge", 0.2246, 0.5285, 0.0017], ["Ge", 0.551, 0.1738, 0.9974], ["Ge", 0.7235, 0.0331, 0.0073], ["Ge", 0.5109, 0.7227, 0.9949], ["Ge", 0.7332, 0.5186, 0.9972], ["O", 0.3189, 0.1078, 0.5301], ["Sc", 0.0385, 0.8494, 0.59], ["Sc", 0.3336, 0.4462, 0.7542], ["O", 0.8865, 0.7945, 0.8732], ["Sc", 0.6324, 0.8684, 0.5346], ["O", 0.1554, 0.4051, 0.7513], ["O", 0.3233, 0.0175, 0.687], ["O", 0.4456, 0.144, 0.8446], ["O", 0.0434, 0.2456, 0.8148], ["O", 0.9639, 0.2017, 0.6371], ["O", 0.7646, 0.0126, 0.9554], ["O", 0.5894, 0.1293, 0.7237], ["O", 0.645, 0.3293, 0.8457], ["Sc", 0.3312, 0.4173, 0.6502], ["Sc", 0.243, 0.1805, 0.6862], ["O", 0.7921, 0.301, 0.5611], ["Sc", 0.1128, 0.9262, 0.8384], ["O", 0.6334, 0.1437, 0.4635], ["Sc", 0.1435, 0.0986, 0.5265], ["Sc", 0.7772, 0.6919, 0.9126], ["O", 0.1219, 0.6908, 0.5821], ["O", 0.2013, 0.1989, 0.904], ["Sc", 0.7142, 0.7821, 0.7062], ["O", 0.6436, 0.9014, 0.7481], ["O", 0.8423, 0.5007, 0.6263], ["O", 0.6233, 0.4772, 0.5769], ["O", 0.8176, 0.1314, 0.7903], ["O", 0.4673, 0.3015, 0.6354], ["Sc", 0.5125, 0.7503, 0.8882], ["O", 0.9137, 0.4119, 0.7059], ["Sc", 0.2593, 0.9603, 0.6304], ["O", 0.3592, 0.6227, 0.7679], ["O", 0.4167, 0.9971, 0.5979], ["O", 0.3236, 0.0563, 0.9543], ["O", 0.1778, 0.9433, 0.5653], ["O", 0.5278, 0.2768, 0.5564], ["O", 0.8676, 0.3114, 0.8796], ["Sc", 0.7358, 0.0528, 0.7427], ["Sc", 0.7686, 0.2017, 0.8452], ["Sc", 0.9907, 0.1441, 0.7672], ["O", 0.104, 0.4002, 0.877], ["Sc", 0.3032, 0.7076, 0.6994], ["O", 0.8667, 0.5514, 0.8737], ["Sc", 0.7243, 0.6143, 0.6041], ["O", 0.6492, 0.6387, 0.7405], ["Sc", 0.3788, 0.1678, 0.9033], ["Sc", 0.975, 0.0347, 0.6677], ["O", 0.2914, 0.5314, 0.6952], ["O", 0.3316, 0.7858, 0.6381], ["O", 0.0694, 0.0381, 0.4773], ["O", 0.2836, 0.3393, 0.5733], ["O", 0.108, 0.1014, 0.7139], ["Sc", 0.2105, 0.7036, 0.9261], ["Sc", 0.124, 0.4142, 0.8123], ["Sc", 0.9945, 0.5803, 0.6085], ["O", 0.2689, 0.5077, 0.9506], ["O", 0.7247, 0.9893, 0.5663], ["O", 0.3463, 0.3864, 0.4632], ["O", 0.0112, 0.0341, 0.8865], ["O", 0.0142, 0.4631, 0.4929], ["O", 0.5388, 0.156, 0.9424], ["Sc", 0.0824, 0.4621, 0.6999], ["Sc", 0.3919, 0.9626, 0.8302], ["O", 0.1325, 0.6569, 0.9907], ["O", 0.2403, 0.8549, 0.8017], ["O", 0.4348, 0.7438, 0.9486], ["Sc", 0.6329, 0.3308, 0.6187], ["Sc", 0.1852, 0.4337, 0.5286], ["O", 0.635, 0.607, 0.8859], ["O", 0.7457, 0.0511, 0.8752], ["O", 0.6728, 0.8307, 0.9125], ["O", 0.4422, 0.7988, 0.7182], ["Sc", 0.6558, 0.356, 0.5264], ["O", 0.5096, 0.9586, 0.4974], ["O", 0.7934, 0.3201, 0.4809], ["O", 0.6482, 0.7765, 0.5872], ["O", 0.8889, 0.7354, 0.6035], ["O", 0.2269, 0.1441, 0.6224], ["O", 0.9094, 0.7862, 0.9578], ["O", 0.1142, 0.5938, 0.8168], ["Sc", 0.5333, 0.2911, 0.7136], ["Sc", 0.4831, 0.9752, 0.7204], ["Sc", 0.469, 0.3114, 0.83], ["O", 0.0596, 0.9932, 0.7835], ["Sc", 0.3888, 0.1812, 0.5818], ["O", 0.731, 0.191, 0.6316], ["O", 0.1648, 0.2699, 0.4937], ["Sc", 0.7205, 0.4538, 0.8814], ["O", 0.8718, 0.1327, 0.7113], ["Sc", 0.7683, 0.5384, 0.6991], ["O", 0.1339, 0.6366, 0.4605], ["Sc", 0.9668, 0.4516, 0.9163], ["O", 0.4589, 0.7744, 0.8259], ["O", 0.0633, 0.6106, 0.6643], ["O", 0.3078, 0.552, 0.5338], ["O", 0.1897, 0.8752, 0.9559], ["O", 0.161, 0.3503, 0.6585], ["Sc", 0.9352, 0.3312, 0.5274], ["O", 0.0616, 0.6012, 0.9159], ["O", 0.7954, 0.4952, 0.9467], ["O", 0.4303, 0.7902, 0.5598], ["O", 0.683, 0.6544, 0.6601], ["O", 0.3781, 0.0078, 0.7674], ["Sc", 0.1013, 0.2718, 0.6064], ["O", 0.0075, 0.1877, 0.5539], ["Sc", 0.8393, 0.2758, 0.6758], ["O", 0.8695, 0.6786, 0.7143], ["O", 0.6394, 0.6373, 0.9808], ["O", 0.3235, 0.6277, 0.8803], ["Sc", 0.7692, 0.8837, 0.6192], ["O", 0.7066, 0.7598, 0.4939], ["Sc", 0.6152, 0.0024, 0.9124], ["O", 0.4925, 0.3644, 0.7677], ["Sc", 0.2735, 0.6882, 0.8219], ["O", 0.9976, 0.294, 0.9494], ["Sc", 0.5137, 0.7165, 0.768], ["O", 0.541, 0.4727, 0.4976], ["O", 0.2493, 0.0045, 0.8644], ["Sc", 0.2996, 0.6781, 0.5813], ["O", 0.0484, 0.4218, 0.5721], ["O", 0.4137, 0.3395, 0.8909], ["Sc", 0.0423, 0.2303, 0.8786], ["Sc", 0.8643, 0.9408, 0.9059], ["O", 0.6242, 0.897, 0.6591], ["O", 0.3861, 0.5454, 0.6107], ["Sc", 0.4377, 0.454, 0.5602], ["O", 0.674, 0.3736, 0.6827], ["O", 0.1614, 0.7956, 0.7203], ["Sc", 0.8344, 0.1328, 0.5863], ["O", 0.9186, 0.9855, 0.6076], ["O", 0.0924, 0.8963, 0.6475], ["Sc", 0.0071, 0.664, 0.8612], ["Sc", 0.3506, 0.9293, 0.5329], ["Sc", 0.4971, 0.8429, 0.6195], ["O", 0.3554, 0.3056, 0.7059], ["O", 0.2762, 0.8354, 0.4859], ["Sc", 0.2823, 0.4507, 0.8899], ["O", 0.3011, 0.4128, 0.8206], ["O", 0.105, 0.0874, 0.9829], ["O", 0.478, 0.9321, 0.8856], ["O", 0.8637, 0.8959, 0.6836], ["Sc", 0.1682, 0.0281, 0.919], ["Sc", 0.0042, 0.7636, 0.6902], ["O", 0.1424, 0.7796, 0.8726], ["O", 0.8838, 0.886, 0.4601], ["Sc", 0.2104, 0.9503, 0.748]]}, "definitions": "The barrier for holes is the channel's valence edge less the insulator's, and that for electrons is the insulator's conduction edge less the channel's. By our own rule, the glass's valence edge passes over one filled level for every 20 anions, which in oxides usually puts it 0.2 to 0.7 eV under the highest, and with nitrogen can put it further. Its conduction edge passes over up to as many empty levels that are spread over fewer than ten atoms.", "run_times": ["r²SCAN and HSE06 on the channel's crystal in our DFT code (8 atoms): 44 s on 16 vCPUs (Intel Xeon).", "melt, quench and vibrations of the glass with PET-MAD, 6 runs (105 atoms): 959 to 2,937 s each on 4 vCPUs (AMD EPYC, Intel Xeon).", "r²SCAN relaxation of the glass in our DFT code, 6 runs (105 atoms): 75 to 466 s each on 16 vCPUs (AMD EPYC, Intel Xeon).", "levels of the glass in our DFT code, once with HSE06 and twice with dielectric-dependent PBE0, 6 runs (105 atoms): 253 to 497 s each on 16 vCPUs (AMD EPYC).", "melt and quench of the insulator on the channel with PET-MAD, 10 runs (234 atoms): 575 to 1,744 s each on 16 vCPUs (AMD EPYC, Intel Xeon).", "r²SCAN relaxation of the stack in our DFT code, 10 runs (234 atoms): 236 to 399 s each on 16 vCPUs (AMD EPYC, Intel Xeon)."]}